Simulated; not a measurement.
{"conductor": "RuAl (CsCl type)", "boundary": "Σ5 (310)[001] symmetric tilt boundary", "disorientation_deg": 36.9, "guest": "Ti in place of Al", "series": ["The resistance that guests add to the Σ5 (310)[001] symmetric tilt boundary of RuAl (CsCl type)", "The resistance that Ti adds to conductors' grain boundaries"], "method": "Landauer transmission at zero bias between two semi-infinite perfect crystals, from plane-wave PAW DFT in our DFT code, in r²SCAN, PBEsol and LAK (the meta-GGA of Lebeda, Aschebrock and Kümmel), all on one structure. The junction's potential comes from a slab of 102 atoms, with about 15 Å or more of each crystal, k-points that span 38 Å or more, a Gaussian smearing of 0.1 eV and no search for lower electronic states. Each crystal's potential comes from a bulk run of its own. The plane waves fade out smoothly around 450 eV in r²SCAN, 360 eV in PBEsol and 570 eV in LAK. The conductance per area, G, is averaged over the electrons' energies at 300 K, with the atoms at rest, and is summed over 530 inequivalent k-points in r²SCAN, which the program refined. With G₁ and G₂ the perfect crystals' ballistic conductances, the specific resistance is 1/G − (1/G₁ + 1/G₂)/2, a formula that takes the arriving electrons' directions to be randomised. 1 fΩ m² is 10⁻¹⁵ Ω m². Those sizes and methods are of the cell with 3.55 guests per nm². The clean boundary has the same cutoffs, in its own repeat.", "structure_found_by": "The clean boundary is flat, ordered and at 0 K. 759 trials on interatomic potentials, ranked by the learned potential PET-MAD, proposed its forms, at the crystal's own composition. r²SCAN relaxed the best in a periodic bicrystal, whose boundaries are about 13 Å apart, and this is the lowest that ended soundly, or the simplest that ties with it. It was then set between two perfect crystals at r²SCAN's lattice, which were held at the offset of that bicrystal's grains, and r²SCAN relaxed the 18 Å between them again, in a slab with about 7 Å or more of each. At 1.18 guests per nm², a learned potential proposed the guest's sites, r²SCAN relaxed 6 of them, and the lowest sound one was taken. Each denser cell starts from that site in a smaller repeat, with no new search, so it needn't be the lowest form at its coverage, and whether it would form wasn't calculated. Every cell was relaxed as a bicrystal with guests at one of its two boundaries, whose grains could part and slide, and then between perfect crystals as the clean one was. The guests are an ordered array, and not a random one. The dilute guest had no moment over 0.1 μB, so no cell has spin.", "tests": "On 15 ordered grain boundaries in 11 conductors, 25 Å of each crystal in the slab changed the resistance by at most 0.5%. Relaxing a region about 10 Å thicker around each of those boundaries changed its resistance by at most 2%. As a second code, SIESTA with TBtrans repeated 200 of our smaller ordered boundaries in PBEsol, on the same structures and by the same formula. Of those, 95 had a guest, and 183 were drawn at random. It gave no result on 2 more. Our DFT code's whole resistance differed from SIESTA's by a median 1.3%, and by at most 20%. In seven null tests, in which the guest was the host's own atom in a shaken supercell, the resistance came within 1.5% of the clean boundary's, and our margin for a real change is twice that. Without the refined run, what the guests add in the main method moved by a median 0.2% of the clean boundary's resistance, and by at most 3%, in 51 cells of 19 cases. A null test at copper's coherent twin was then 3.6% off, so without that run the margin is 7% at a boundary that reflects under a tenth.", "lab_check": "We found no usable measurement of what a known amount of an impurity adds to a boundary's resistance. On elemental metals' clean boundaries this method missed its lab check, as in earlier studies, since real polycrystals resisted up to several times as much.", "the_dilute_site": {"about": "In r²SCAN, PBEsol and RPBE, on r²SCAN's structures, scaled to each method's lattice, at a fixed length and at 0 K. A negative energy favours the boundary over the guest's lowest such site in the bulk. In 20 tests, twice the area moved such an energy by about 0.04 eV on average (3 to 6% of the mean size), and by 0.2 eV at most. The lab check above isn't of these energies.", "sort": "in place of Al", "distance_from_the_boundary's_plane_A": 3.3, "segregation_energy_eV": {"r²SCAN": 0.12, "PBEsol": 0.11, "RPBE": 0.1}}, "by_coverage": [{"guests_per_nm2": 1.18, "guests'_spacing_along_their_rows_and_between_those_A": [8.9, 9.5], "doubts": ["Some of these results are doubtful; see the notes after them."], "results": {"r²SCAN": {"specific_resistance_fOhm_m2": 2.42, "conductance_per_fOhm_m2": 0.3141, "perfect_crystal's_ballistic_conductance_per_fOhm_m2": 1.31, "percent_of_channels_reflected": 76.0, "program's_estimate_of_the_k_sum's_error_in_the_conductance_percent": 0.6}, "PBEsol": {"specific_resistance_fOhm_m2": 2.28, "conductance_per_fOhm_m2": 0.3292, "perfect_crystal's_ballistic_conductance_per_fOhm_m2": 1.31, "percent_of_channels_reflected": 74.9, "program's_estimate_of_the_k_sum's_error_in_the_conductance_percent": 0.8}, "LAK": {"specific_resistance_fOhm_m2": 2.59, "conductance_per_fOhm_m2": 0.2975, "perfect_crystal's_ballistic_conductance_per_fOhm_m2": 1.3, "percent_of_channels_reflected": 77.1, "program's_estimate_of_the_k_sum's_error_in_the_conductance_percent": 0.8}}, "clean_boundary's_specific_resistance_fOhm_m2": {"r²SCAN": 2.39, "PBEsol": 2.24, "LAK": 2.57}, "added_resistance_fOhm_m2": {"r²SCAN": 0.03, "PBEsol": 0.03, "LAK": 0.02}, "added_as_percent_of_the_clean": {"r²SCAN": 1, "PBEsol": 1, "LAK": 1}, "agreement": "The change is within our margin of 3% in every method.", "in_r²SCAN": {"guest's_neighbours_within_1.25_times_its_shortest_bonds_A": {"Ru": [2.56, 2.56, 2.58, 2.58, 2.59, 2.59, 2.8, 2.8], "Al": [2.83, 2.93, 2.95, 2.98, 2.98, 3.03]}, "widening_over_the_clean_boundary_A": 0.02, "grains'_slide_from_the_start_A": 0.0, "largest_change_in_a_distance_under_3.5_A_from_the_start_A": 0.02, "guest's_Bader_charge_e": 1.49}, "notes_on_the_results": {"doubts": ["In r²SCAN and PBEsol and LAK this cell or the clean one lacks the second, refined self-consistent run, so their difference is less sure.", "In the transmission's longer slab r²SCAN leaves a force of 0.12 eV/Å on a relaxed atom."]}}, {"guests_per_nm2": 3.55, "guests'_spacing_along_their_rows_and_between_those_A": [3.0, 9.4], "doubts": ["Some of these results are doubtful; see the notes after them."], "results": {"r²SCAN": {"specific_resistance_fOhm_m2": 2.52, "conductance_per_fOhm_m2": 0.3043, "perfect_crystal's_ballistic_conductance_per_fOhm_m2": 1.3, "percent_of_channels_reflected": 76.7, "program's_estimate_of_the_k_sum's_error_in_the_conductance_percent": 0.9}, "PBEsol": {"specific_resistance_fOhm_m2": 2.36, "conductance_per_fOhm_m2": 0.3204, "perfect_crystal's_ballistic_conductance_per_fOhm_m2": 1.31, "percent_of_channels_reflected": 75.6, "program's_estimate_of_the_k_sum's_error_in_the_conductance_percent": 0.8}, "LAK": {"specific_resistance_fOhm_m2": 2.71, "conductance_per_fOhm_m2": 0.2874, "perfect_crystal's_ballistic_conductance_per_fOhm_m2": 1.3, "percent_of_channels_reflected": 77.9, "program's_estimate_of_the_k_sum's_error_in_the_conductance_percent": 0.8}}, "clean_boundary's_specific_resistance_fOhm_m2": {"r²SCAN": 2.39, "PBEsol": 2.24, "LAK": 2.57}, "added_resistance_fOhm_m2": {"r²SCAN": 0.13, "PBEsol": 0.11, "LAK": 0.14}, "added_as_percent_of_the_clean": {"r²SCAN": 5, "PBEsol": 5, "LAK": 6}, "agreement": "All 3 methods with a value have it raise the resistance, by 5% to 6%.", "in_r²SCAN": {"guest's_neighbours_within_1.25_times_its_shortest_bonds_A": {"Ru": [2.56, 2.56, 2.58, 2.58, 2.6, 2.6, 2.79, 2.79], "Al": [2.84, 2.94, 2.97, 3.04], "Ti": [2.98, 2.98]}, "widening_over_the_clean_boundary_A": 0.05, "grains'_slide_from_the_start_A": 0.01, "largest_change_in_a_distance_under_3.5_A_from_the_start_A": 0.07, "guest's_Bader_charge_e": 1.48}, "notes_on_the_results": {"doubts": ["In r²SCAN and PBEsol and LAK this cell or the clean one lacks the second, refined self-consistent run, so their difference is less sure.", "In the transmission's longer slab r²SCAN leaves a force of 0.12 eV/Å on a relaxed atom."]}}], "the_boundary": {"about": "In r²SCAN, for the clean boundary in the periodic bicrystal. A bond joins unlike atoms within 3.23 Å. An atom is disturbed if its neighbours lie, as a root mean square, over a tenth of the shortest bond from their places in either grain.", "lattice_constants_A": [2.983, 2.983, 2.983], "energy_J_m2": 1.424, "excess_volume_A3_per_A2": 0.25, "repeat's_area_A2": 28.1, "the_boundary's_plane_is": "no mirror or glide plane", "disturbed_atoms_per_nm2": 42.6, "net_bonds_missing_per_nm2": 21.3, "shortest_distances_A": {"bicrystal": {"Al–Al": 2.65, "Al–Ru": 2.41, "Ru–Ru": 2.57}, "bulk": {"Al–Al": 2.98, "Al–Ru": 2.58, "Ru–Ru": 2.98}}}, "structure_at_3.55_guests_per_nm2": {"guest's_place_among_the_atoms_between_counted_from_0": 12, "repeat_in_the_plane_A": [[2.983, 0.0, 0.0], [0.0, 9.4332, 0.0]], "lower_crystal": {"fills_the_heights_below_A": 3.124, "vectors_A": [[2.983, 0.0, 0.0], [0.0, 9.4332, 0.0], [0.0, -2.83, 0.9433]], "atoms_A": [["Ru", -1.491, 6.695, 4.539], ["Al", 0.001, 5.752, 6.426]]}, "atoms_between_A": [["Al", 0.001, 4.801, 3.605], ["Ru", 1.493, 0.097, 3.581], ["Al", 0.001, 1.981, 4.552], ["Ru", 1.493, 6.697, 4.527], ["Al", 0.001, 8.596, 5.454], ["Ru", 1.493, 3.869, 5.508], ["Al", 0.001, 5.775, 6.395], ["Ru", 1.493, 1.024, 6.442], ["Ru", 1.493, 7.649, 7.36], ["Al", 0.001, 2.862, 7.393], ["Ru", 1.493, 4.795, 8.276], ["Al", 0.001, 0.106, 8.325], ["Ti", 0.001, 6.641, 9.232], ["Ru", 1.493, 1.981, 9.363], ["Al", 0.001, 3.922, 10.065], ["Ru", 1.493, 8.505, 10.221], ["Al", 0.001, 0.83, 11.041], ["Ru", 1.493, 5.626, 11.365], ["Al", 0.001, 7.652, 11.995], ["Ru", 0.001, 2.895, 12.271], ["Ru", 1.493, 0.747, 13.165], ["Al", 0.001, 5.326, 13.407], ["Ru", 1.493, 3.503, 14.265], ["Al", 0.001, 8.444, 14.508], ["Ru", 1.493, 6.462, 15.082], ["Al", 0.001, 1.681, 15.205], ["Al", 0.001, 4.614, 16.182], ["Ru", 1.493, 9.323, 16.225], ["Ru", 1.493, 2.715, 17.071], ["Al", 0.001, 7.395, 17.079], ["Ru", 1.493, 5.558, 18.039], ["Al", 0.001, 0.861, 18.087], ["Al", 0.001, 3.664, 18.968], ["Ru", 1.493, 8.375, 18.977], ["Al", 0.001, 6.493, 19.934], ["Ru", 1.493, 1.789, 19.945], ["Al", 0.001, 9.323, 20.867], ["Ru", 1.493, 4.604, 20.874]], "upper_crystal": {"fills_the_heights_above_A": 21.346, "vectors_A": [[-2.983, 0.0, 0.0], [0.0, -9.4332, 0.0], [0.0, 2.83, 0.9433]], "atoms_A": [["Ru", 1.493, 2.725, 17.101], ["Al", 0.001, 3.668, 18.987]]}}, "notes_on_the_results": {"doubts": ["In r²SCAN the guest hardly binds to this boundary, if at all, so it wouldn't gather there. Its site lies 3.3 Å from the plane, inside a grain."]}, "run_times": ["r²SCAN relaxation between two leads, in our DFT code (66 atoms): 15 s on one H200.", "r²SCAN relaxation of a bicrystal and its third vector, in our DFT code (156 atoms): 80 s on 32 vCPUs (AMD EPYC).", "r²SCAN relaxation of a bicrystal and its third vector, in our DFT code (156 atoms): 15 s on one H200.", "r²SCAN relaxation between two leads, in our DFT code, 2 runs (66 to 198 atoms): 45 to 258 s each on 32 vCPUs (AMD EPYC, Intel Xeon).", "r²SCAN transmission in our DFT code, 3 runs (102 to 306 atoms): 42 to 269 s each on one H100.", "PBEsol transmission in our DFT code, 2 runs (102 to 306 atoms): 58 to 239 s each on one H100.", "LAK transmission in our DFT code, 2 runs (102 to 306 atoms): 66 to 316 s each on one H100.", "PBEsol transmission in our DFT code (102 atoms): 696 s on 32 vCPUs (Intel Xeon).", "LAK transmission in our DFT code (102 atoms): 1,128 s on 32 vCPUs (Intel Xeon).", "r²SCAN relaxation of a bicrystal and its third vector, in our DFT code, 2 runs (52 atoms): 48 to 94 s each on 16 vCPUs (AMD EPYC, Intel Xeon 6975P-C)."]}